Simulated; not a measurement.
{"formula": "InTe", "space_group": "Fm-3m", "property": "the optical frequencies, with the atoms that move in each", "method": {"name": "lattice dynamics at Γ, starting from the crystal as relaxed in vdW-DF-cx", "program": "VASP 6.6.1", "run_in": "vdW-DF-cx", "as_run": ["VASP calculated the vibrations at Γ from displacements in vdW-DF-cx, for the relaxed crystal."], "in_general": "The harmonic frequencies at the zone centre of the primitive cell are calculated in the ground state's own method and magnetic order, for a metal or an insulator. They leave out the longitudinal shift, anharmonicity and the rest of the zone, so they can't show that a crystal is stable. Against 15 or more crystals' measurements, r²SCAN's and HSE06's highest frequency was typically 2 or 3% off, more if soft. Our DFT code gives the force constants, or VASP the forces on displaced atoms, from which our own scripts take them. The scripts impose the crystal's symmetry and the acoustic sum rule, and find the modes."}, "notes": ["VASP calculated the vibrations at Γ from displacements in vdW-DF-cx, for the relaxed crystal."], "values": {"lowest_optical_vibration_at_Γ_in_cm⁻¹": 92, "highest_vibration_at_Γ_without_the_longitudinal_shift_in_cm⁻¹": 92}, "structure": {"cell": {"a": 6.184}, "sites": [["In", "4a", 0, 0, 0], ["Te", "4b", 0.5, 0.5, 0.5]], "relaxed_in": "vdW-DF-cx", "starting_structure": "a measured one from the Crystallography Open Database"}, "notes_on_the_results": {"notes": ["Optical vibrations at Γ in cm⁻¹: 92 (×3). Its kinetic energy is 53% In and 47% Te.", "Each element's frequency in cm⁻¹, if one of its atoms moved in every primitive cell, all in step, with the other atoms held, as a root mean square over sites and directions: In 66 and Te 63. The root mean square of all the frequencies at Γ, with the three acoustic ones as zero, is 65 cm⁻¹."]}, "run_times": {"this_calculation": ["VASP, vdW-DF-cx forces in one displaced cell for Γ phonons, 2 runs (2 atoms, 15×15×15 k-mesh): 51 to 52 s each on 16 vCPUs (AMD EPYC)."]}}